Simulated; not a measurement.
{"formula": "C12H11NO2", "space_group": "P-1", "property": "refractive index and optical absorption", "method": {"name": "r²SCAN+rVV10 by independent particles, moved to HSE06's gap, without excitons, local fields, phonons or spin–orbit coupling", "program": "dft", "known_error": "In our tests on three crystals of molecules or rare-gas atoms the refractive index was 6 to 9% too high, partly because their relaxed cells are denser than the measured ones."}, "notes": ["Local fields, which are strong in a molecule or a molecular ion, would lower the index most along its bonds, and can halve the birefringence, though they hardly changed a carbonate's.", "The onsets rest on HSE06's gap, which is too narrow in such crystals, and leave out excitons, which lower a real edge and so take back much of that error, or reverse it. In our two tests, that gap lay 0.3 and 0.4 eV above the measured edge of absorption.", "Coordinates of k are in the reciprocal axes of the conventional cell.", "The remaining notes are on the crystal's structure and ground state.", "In a crystal of molecules, the gap in r²SCAN+rVV10 was typically 35 to 45% narrower than by G₀W₀ in our tests."], "values": {"refractive_index_at_long_wavelengths": 1.82, "electronic_permittivity": 3.33, "refractive_index_at_589_nm": 1.92, "refractive_index_at_589_nm_by_polarisation": {"at 21° from a": 1.54, "perpendicular to the ac plane": 1.91, "at 27° from c": 2.23}, "birefringence_at_long_wavelengths": 0.532, "birefringence_at_589_nm": 0.689, "abbe_number": 10, "onset_of_direct_absorption_at_1_per_μm_eV": 3.41, "onset_above_band_gap_eV": 0.12, "onset_of_direct_absorption_at_10_per_μm_eV": 3.43, "direct_absorption_at_589_nm_per_μm": 0, "efficiency_of_an_ideal_solar_cell_0.5_μm_thick_by_direct_absorption_percent": 1.6}, "structure": {"cell": {"a": 7.018, "b": 7.445, "c": 10.703, "alpha": 103.54, "beta": 95.48, "gamma": 114.02}, "sites": [["C", "2i", 0.0267, 0.4615, 0.1952], ["C", "2i", 0.0533, 0.3666, 0.288], ["C", "2i", 0.1223, 0.6755, 0.2282], ["C", "2i", 0.1767, 0.4839, 0.4155], ["C", "2i", 0.1998, 0.3705, 0.5035], ["C", "2i", 0.2269, 0.1569, 0.9495], ["C", "2i", 0.2376, 0.7938, 0.3558], ["C", "2i", 0.2648, 0.7001, 0.4488], ["C", "2i", 0.3083, 0.2801, 0.6945], ["C", "2i", 0.3175, 0.4373, 0.628], ["C", "2i", 0.4236, 0.2283, 0.8925], ["C", "2i", 0.4486, 0.6463, 0.7005], ["H", "2i", -0.0216, 0.2002, 0.2643], ["H", "2i", 0.0693, 0.6317, 0.9027], ["H", "2i", 0.0819, 0.0774, 0.8724], ["H", "2i", 0.1095, 0.2037, 0.4648], ["H", "2i", 0.1056, 0.7521, 0.1563], ["H", "2i", 0.2214, 0.2867, 0.0193], ["H", "2i", 0.233, 0.0516, 0.0038], ["H", "2i", 0.304, 0.9601, 0.3824], ["H", "2i", 0.3503, 0.7953, 0.5479], ["H", "2i", 0.4395, 0.1004, 0.8281], ["H", "2i", 0.4327, 0.6796, 0.0298], ["O", "2i", 0.2103, 0.0956, 0.6424], ["O", "2i", 0.4214, 0.3685, 0.8184], ["N", "2i", 0.441, 0.1837, 0.2389]], "relaxed_in": "r²SCAN+rVV10", "starting_structure": "a measured one from the Crystallography Open Database"}, "ground_state": {"method": "r²SCAN+rVV10", "program": "dft", "energy_above_hull_meV_per_atom": 225, "magnetic_order": "none"}, "notes_on_the_results": {"notes": ["Every transition is moved up by 0.67 eV, which makes the least direct gap 3.41 eV, as in HSE06. The band gap in HSE06 is 3.28 eV, and without phonons nothing is absorbed between the two.", "The transition across r²SCAN+rVV10's least direct gap, at the zone-boundary point k = (0.5, 0, 0), is forbidden or nearly so: its Kane energy 2|p|²/m is under 0.01 eV. The first transition at that point whose mean Kane energy is 1 eV or more lies 0.36 eV higher. But absorption is strong just above that gap, so the transition across the least direct gap doesn't describe the edge.", "Some polarisation reaches 1 per μm at 3.41 eV, and at 3.79 eV all of them do, a spread of 0.38 eV. The first polarisation lies at 47° from c and the last at 27° from b, 79° apart.", "Up to 10 eV, the mean ε₂, smoothed by 0.1 eV, has 6 peaks, of which the lowest in energy and the most prominent are 7.1 at 3.8 eV, 1.1 at 4.5 eV, 2.4 at 5.8 eV and 3.3 at 6.5 eV.", "The remaining notes are on the crystal's structure and ground state.", "Its volume ends 10% smaller than in the measured structure from which it began. The calculation leaves out thermal and zero-point expansion."]}, "run_times": {"this_property": ["HSE06 single point with band energies (52 atoms, 24 k-points, bands at 5 k-points): 21 s on 32 vCPUs (Intel Xeon).", "r²SCAN+rVV10 single point with independent-particle optics (52 atoms, 48 k-points, 197 bands, k·p interpolation between the k-points): 68 s on 16 vCPUs (Intel Xeon).", "r²SCAN+rVV10 single point with independent-particle optics (52 atoms, 48 k-points, 1 k-point for the optics, 72 empty bands): 52 s on 16 vCPUs (Intel Xeon).", "Together these used 43 vCPU-minutes."]}}